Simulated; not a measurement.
{"formula": "Sr3Mg4Ag4", "space_group": "Immm", "property": "optical response and colour of a metal", "method": {"name": "r²SCAN", "program": "dft", "known_error": "In our tests on 21 metals, its reflectance near 633 nm missed the measured one by 4 percentage points in the median, but by 19 to 28 in copper, TiN and AuAl₂, and in an earlier test by 38 in VN."}, "notes": ["The spectrum is that of independent particles, without local fields or spin–orbit coupling. The free electrons' damping isn't calculated, but taken as 0.1 eV. The transitions between bands are smeared by 0.1 eV, and their lifetimes, which would smooth peaks and dips, are left out.", "A reflectance is a flat surface's at normal incidence, and the colour is that of its mirror reflection in daylight. They and ε are means over polarisations. The film is free-standing and has that mean ε, and the sunlight is AM1.5G. The sphere is far smaller than the wavelength, and a value for a range is a mean over photon energy. The dip is the lowest clear local minimum from 390 to 750 nm, and its place is only rough.", "r²SCAN puts the filled d bands of Ag too high, so any transitions from them begin too low, in a true metal by some tenths of an eV.", "The lowest plasmon is taken as the first energy at which ε₁ rises through zero with an ε₂ under 2, or under 5 if that zero is sharp. The strongest peak of energy loss can lie far higher."], "values": {"unscreened_plasma_energy_of_free_electrons_eV": 4.05, "least_unscreened_plasma_energy_over_polarisations_eV": 3.67, "polarisation_of_plasmon_and_onset": "along a", "lowest_plasmon_eV": 4.89, "interband_onset_eV": null, "width_of_clear_window_above_plasmon_eV": 0.0, "reflectance_percent": {"450 nm": 66, "550 nm": 68, "633 nm": 76, "650 nm": 77}, "permittivity_at_633_nm": {"ε1": -12, "ε2": 8.1}, "dip_in_reflectance": {"wavelength_nm": 460, "reflectance_percent": 66}, "interband_ε2": {"0.5 eV": 111, "0.75 eV": 67, "1 eV": 38, "1.25 eV": 26, "1.5 eV": 15, "2 eV": 7.6, "3 eV": 4.1, "5 eV": 2.0}, "plasmonic_quality_−ε1/ε2_at_633_nm": 1.5, "colour_CIELAB": {"L*": 87, "a*": 4, "b*": 2, "C*": 5}, "sunlight_absorbed_by_an_opaque_piece_percent": 24, "daylight_through_a_10_nm_film_percent": 42, "width_of_hyperbolic_range_eV": 0.0, "absorption_of_a_small_sphere_in_water_um2_per_um3": {"400 to 700 nm": 28, "700 to 1350 nm": 3.2}, "mean_interband_ε2_from_800_to_2500_nm": 47}, "structure": {"cell": {"a": 4.543, "b": 8.222, "c": 15.57}, "sites": [["Sr", "2a", 0, 0, 0], ["Sr", "4j", 0.5, 0, 0.3777], ["Mg", "8l", 0, 0.3079, 0.3235], ["Ag", "4h", 0, 0.1841, 0.5], ["Ag", "4i", 0, 0, 0.2204]], "relaxed_in": "r²SCAN", "starting_structure": "a calculated one from the Alexandria database"}, "ground_state": {"method": "r²SCAN", "program": "dft", "energy_above_hull_meV_per_atom": 13, "magnetic_order": "none"}, "notes_on_the_results": {"notes": ["The free electrons' plasma energy is 4.05 eV (4.4 along a, 4.1 along b and 3.7 along c). The plasmon is given for light polarised along a, where the crystal conducts best. With the transitions between bands, the lowest plasmon lies at 4.89 eV, where that polarisation's ε₁ rises through zero and ε₂, with the free electrons' part, is 1.9. By axis, the lowest plasmons are: 4.89 eV along a, none under 8 eV (a zero at 5.13 eV is too damped) along b and 4.97 eV along c.", "Up to 8 eV, the mean ε₂ of the transitions between bands has a local peak of 3.0 at 5.7 eV. For light polarised along a, the ε₂ of the transitions between bands is already over 1 at 0.3 eV, the lowest energy that is looked at, so no onset is given. It is over 1 at the plasmon, so no clear window, in which it would stay under 1, opens there.", "Between 0.5 and 5 eV, a small sphere of it in water absorbs with its most prominent peak at 3.68 eV, where its cross-section for each volume is 173 μm² per μm³ and ε is −3.9 + 2.1i for the polarisation that absorbs most. The sphere's plasmon needs ε₁ near −3.5 and a small ε₂.", "From 4.89 eV to 5.12 eV, ε₁ is negative for one polarisation and positive for another, and that is the widest of several such stretches. But to count as hyperbolic it has to be larger in size than ε₂ in both, and no such range is 0.05 eV wide. Within that stretch it comes nearest at 4.99 eV, where ε is 0.25 + 2.1i along a, −0.24 + 2.0i along b and 0.06 + 2.0i along c."]}, "run_times": {"this_property": ["r²SCAN single point with independent-particle optics (11 atoms, 240 k-points, 60-point k-mesh for the optics, 170 bands, k·p interpolation between the k-points): 1.7 min on 4 vCPUs (AMD EPYC)."]}}